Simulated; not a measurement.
{"formula": "Sr4Zr4O11", "space_group": "Pm", "property": "electric field gradients and quadrupole couplings", "method": {"name": "r²SCAN", "program": "dft", "known_error": "In our tests on 74 crystals, 83 quadrupole couplings of various elements lay typically 10% from the measured ones, and within 25% four times in five, though small ones can be far off."}, "notes": ["The gradients are for atoms at rest. Vzz is the tensor's principal value of largest size. A coupling is the size of eQVzz/h, for the isotope's tabulated quadrupole moment Q (Stone, IAEA, INDC(NDS)-0833, 2021). A site's number counts its element's sites in the structure's order."], "caution": "Some of these results are doubtful; see the notes after them.", "structure": {"cell": {"a": 5.8, "b": 8.219, "c": 5.841, "beta": 90.09}, "sites": [["Sr", "1a", 0, 0, 0], ["Sr", "1a", 0.4911, 0, 0.5046], ["Sr", "1b", 0.4974, 0.5, 0.4575], ["Sr", "1b", 0.9775, 0.5, 0.942], ["Zr", "2c", 0.4949, 0.2492, 0.9752], ["Zr", "2c", 0.9938, 0.2507, 0.4728], ["O", "1a", 0.5713, 0, 0.9492], ["O", "1a", 0.9277, 0, 0.4508], ["O", "1b", 0.0622, 0.5, 0.492], ["O", "2c", 0.2116, 0.2134, 0.7583], ["O", "2c", 0.2835, 0.2164, 0.2567], ["O", "2c", 0.7112, 0.2834, 0.6877], ["O", "2c", 0.7797, 0.2866, 0.1867]], "relaxed_in": "r²SCAN", "starting_structure": "a calculated one from the Open Quantum Materials Database"}, "values": {"sites": {"Sr1": {"Vzz_1e21_V_per_m2": -4.67, "asymmetry": 0.5, "isotope": "87Sr", "quadrupole_coupling_size_MHz": 34.4, "highest_NQR_line_MHz": 5.62}, "Sr2": {"Vzz_1e21_V_per_m2": -3.86, "asymmetry": 0.68, "isotope": "87Sr", "quadrupole_coupling_size_MHz": 28.5, "highest_NQR_line_MHz": 4.57}, "Sr3": {"Vzz_1e21_V_per_m2": -4.1, "asymmetry": 0.62, "isotope": "87Sr", "quadrupole_coupling_size_MHz": 30.2, "highest_NQR_line_MHz": 4.88}, "Sr4": {"Vzz_1e21_V_per_m2": 4.57, "asymmetry": 0.99, "isotope": "87Sr", "quadrupole_coupling_size_MHz": 33.7, "highest_NQR_line_MHz": 5.14}, "Zr1": {"Vzz_1e21_V_per_m2": 9.42, "asymmetry": 0.13, "isotope": "91Zr", "quadrupole_coupling_size_MHz": 40.1, "highest_NQR_line_MHz": 12.0}, "Zr2": {"Vzz_1e21_V_per_m2": 1.39, "asymmetry": 0.89, "isotope": "91Zr", "quadrupole_coupling_size_MHz": 5.91, "highest_NQR_line_MHz": 1.59}, "O1": {"Vzz_1e21_V_per_m2": -0.7, "asymmetry": 0.55, "Vzz_axis": "at 77° to its shortest bond (to Zr)", "isotope": "17O", "quadrupole_coupling_size_MHz": 0.434, "highest_NQR_line_MHz": 0.124}, "O2": {"Vzz_1e21_V_per_m2": -1.01, "asymmetry": 0.75, "Vzz_axis": "along b (towards a neighbouring Zr)", "isotope": "17O", "quadrupole_coupling_size_MHz": 0.626, "highest_NQR_line_MHz": 0.173}, "O3": {"Vzz_1e21_V_per_m2": -0.89, "asymmetry": 1.0, "isotope": "17O", "quadrupole_coupling_size_MHz": 0.548, "highest_NQR_line_MHz": 0.145}, "O4": {"Vzz_1e21_V_per_m2": 1.48, "asymmetry": 0.66, "Vzz_axis": "at 87° to its shortest bond (to Zr)", "isotope": "17O", "quadrupole_coupling_size_MHz": 0.913, "highest_NQR_line_MHz": 0.256}, "O5": {"Vzz_1e21_V_per_m2": 1.58, "asymmetry": 0.9, "Vzz_axis": "at 84° to its shortest bond (to Zr)", "isotope": "17O", "quadrupole_coupling_size_MHz": 0.979, "highest_NQR_line_MHz": 0.263}, "O6": {"Vzz_1e21_V_per_m2": 1.26, "asymmetry": 0.63, "Vzz_axis": "at 86° to its shortest bond (to Zr)", "isotope": "17O", "quadrupole_coupling_size_MHz": 0.779, "highest_NQR_line_MHz": 0.219}, "O7": {"Vzz_1e21_V_per_m2": 1.71, "asymmetry": 0.47, "Vzz_axis": "at 83° to its shortest bond (to Zr)", "isotope": "17O", "quadrupole_coupling_size_MHz": 1.06, "highest_NQR_line_MHz": 0.305}}}, "ground_state": {"method": "r²SCAN", "program": "dft", "energy_above_hull_meV_per_atom": 57, "magnetic_order": "none"}, "notes_on_the_results": {"notes": ["By Löwdin's projections, O4's p orbital along the axis of Vzz holds 1.66 electrons, and the two across it 1.67 each on average; O5's p orbital along the axis of Vzz holds 1.66 electrons, and the two across it 1.67 each on average; O7's p orbital along the axis of Vzz holds 1.65 electrons, and the two across it 1.67 each on average. These counts move charge from anions to cations, so they compare only between sites with like neighbours, and to about 0.03 electron. In our tests an imbalance of under 0.2 electron followed the gradient poorly.", "Where the asymmetry is near 1, Vzz's sign and axis say little.", "The remaining notes are on the crystal's structure and ground state.", "In r²SCAN, a gap as narrow as this crystal's is often half the real one, or less."]}, "run_times": {"this_property": ["r²SCAN single point with electric field gradients (19 atoms, 150 k-points): 14 s on 16 vCPUs (AMD EPYC).", "r²SCAN single point (19 atoms, 150 k-points): 21 s on 16 vCPUs (AMD EPYC).", "Together these used 9.3 vCPU-minutes."]}}